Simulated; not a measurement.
{"formula": "Y3Ti2Al9", "space_group": "Immm", "property": "orbital make-up of the electronic states", "method": {"name": "r²SCAN, with Löwdin's projections of the states", "program": "our DFT code", "known_error": "In our tests on 61 crystals, our DFT code and VASP agreed within 0.05 eV on a centre and 1 point on a share nine times in ten, but another choice of orbitals often changes a share by 10 to 60% of itself, and typically moves a centre by 0.1 eV, or by 0.3 for an early metal's d and 0.7 for a metal's p."}, "notes": ["Our DFT code projects the states on free atoms' orbitals, made orthogonal by Löwdin's method, and our own script averages over energy, so counts and shares are approximate.", "A shell's centre is the mean energy of the middle 80% of its filled states, over all its element's atoms, and its marks are the means around their 10% and 90% points. Its count includes its share of the bonds, so a formally empty shell has one too.", "Energies are from the Fermi level, and states are counted down to −17 eV. A shell may have gaps between its marks, so its centre is a mean and needn't be a level. Weight in a distant band can pull a mark far out, and the centre too.", "Densities of states are of both spins, and are converged to about 5%, except beside narrow peaks and in dips. Those at the Fermi level are averaged over about 0.1 eV, so beside a steep edge they take in its tail.", "The rest of the states lies in shells that aren't named, such as most elements' outer s, or in no orbital, as between the atoms. Most metals' empty p shells aren't projected on, so their neighbours' counts and shares take in part of that weight.", "The d shell of Y is wide enough to take in part of the neighbours' states, so its weight in the filled states and at the Fermi level can be too high."], "caution": "The crystal's structure or ground state is in some doubt; see the notes after the results.", "values": {"filled_shells": {"Y 4d": {"electrons_per_atom": 2.2, "centre_eV": -1.99, "lower_mark_eV": -5.8, "upper_mark_eV": -0.3}, "Ti 3d": {"electrons_per_atom": 2.9, "centre_eV": -1.24, "lower_mark_eV": -3.7, "upper_mark_eV": -0.3}, "Al 3p": {"electrons_per_atom": 2.3, "centre_eV": -2.86, "lower_mark_eV": -6.5, "upper_mark_eV": -0.8}}, "states_at_the_fermi_level_per_eV_per_atom": 0.36, "mean_states_per_eV_per_atom_in_ranges_from_the_fermi_level": {"−1.5 to 0 eV": 0.62, "−0.3 to 0 eV": 0.45, "0 to 0.3 eV": 0.4, "0 to 1.5 eV": 0.57}, "shares_at_the_fermi_level_percent": {"Ti 3d": 34, "Al 3p": 30, "Y 4d": 29, "the rest": 7}, "states_at_the_fermi_level_per_eV_per_atom_of_its_element": {"Y 4d": 0.5, "Ti 3d": 0.85, "Al 3p": 0.17}}, "structure": {"cell": {"a": 4.33, "b": 9.617, "c": 13.228}, "sites": [["Y", "2a", 0, 0, 0], ["Y", "4i", 0, 0, 0.2995], ["Ti", "4h", 0, 0.1807, 0.5], ["Al", "2d", 0.5, 0, 0.5], ["Al", "8l", 0, 0.2818, 0.1339], ["Al", "8l", 0, 0.3616, 0.3416]], "relaxed_in": "r²SCAN", "starting_structure": "a calculated one from the Alexandria database"}, "ground_state": {"method": "r²SCAN", "program": "our DFT code", "energy_above_hull_meV_per_atom": 88, "magnetic_order": "antiferromagnetic"}, "notes_on_the_results": {"notes": ["Within 1.5 eV of the Fermi level the density of states, per eV and atom and averaged over about 0.1 eV, is highest (0.80) at +0.80 eV. Within 1.5 eV of the Fermi level it is lowest (0.35) at −0.05 eV.", "The remaining notes are on the crystal's structure and ground state.", "Only some starts reach its moments, and DFT often gives such a metal moments that the real one lacks, so this one's may not be real."]}, "run_times": {"this_property": ["Our DFT code, r²SCAN single point with density of states (28 atoms, 96 k-points, 525-point k-mesh for the density of states, spin-polarised): 87 s on 16 vCPUs (Intel Xeon)."]}}